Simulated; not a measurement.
{"formula": "C12H14Cl4N2O2U", "space_group": "P-1", "property": "relaxed structure and formation energy", "method": {"name": "r²SCAN+rVV10", "program": "dft", "known_error": "On molecular and organic crystals with hydrogen in our tests, none with a Hubbard U, it put 14 formation energies 0.1 eV per atom below their measured enthalpies, and made volumes 5% too small, on average. Its competing phases and elements may have used any of our builds. Put on one zero, their energies agreed within 0.13 meV per atom in nine of ten, but about one magnetic run in fifty ended in another state."}, "notes": ["The values with spin–orbit coupling rest on a further run, with no atom moved. All the others leave it out. With Pa to Cm we haven't tested the coupling's effect on the formation energy against measurement, and it can differ much between functionals and between programs.", "The hull is built from a list of measured and predicted phases of these elements, in the same method. Most of those were relaxed by a learned potential and then loosely by DFT, which in a few left the potential's cell as it was.", "In our tests the cohesive energies of Th to Cm missed by up to 1 eV per atom.", "The formation energy leaves out zero-point energy, which matters with so much hydrogen, and in our tests those of compounds rich in N–H bonds lay 0.06 to 0.19 eV per atom below their measured enthalpies.", "The cohesive energy is relative to free atoms, and not to free molecules.", "An organic compound can lie far above the hull and still keep, since its bonds change only over high barriers.", "The groups are judged by their atoms' distances, and leave out bonds to metals.", "A label such as H1 counts that element's sites, in the structure's order.", "Our list of phases has no other structure of this formula, so none was compared.", "Uranium has no stable isotope, so this crystal is radioactive.", "In a crystal of molecules, the gap in r²SCAN+rVV10 was typically 35 to 45% narrower than by G₀W₀ in our tests.", "With spin–orbit coupling a gap in r²SCAN+rVV10 is usually too narrow, so it needn't be nearer the real one than the gap without."], "structure": {"cell": {"a": 6.857, "b": 8.209, "c": 8.556, "alpha": 83.5, "beta": 71.83, "gamma": 65.57}, "sites": [["N", "2i", 0.4743, 0.2853, 0.7783], ["H", "2i", 0.0832, 0.4886, 0.6483], ["H", "2i", 0.0964, 0.7938, 0.5612], ["H", "2i", 0.1953, 0.318, 0.4969], ["H", "2i", 0.2986, 0.5095, 0.9309], ["H", "2i", 0.3453, 0.9355, 0.3766], ["H", "2i", 0.3792, 0.2225, 0.8539], ["H", "2i", 0.4689, 0.3295, 0.2392], ["U", "1a", 0, 0, 0], ["C", "2i", 0.1141, 0.4626, 0.5183], ["C", "2i", 0.2262, 0.723, 0.4524], ["C", "2i", 0.2614, 0.5504, 0.4134], ["C", "2i", 0.3608, 0.8034, 0.3539], ["C", "2i", 0.4343, 0.4638, 0.2737], ["C", "2i", 0.4348, 0.4506, 0.8213], ["O", "2i", 0.2148, 0.7961, 0.0321], ["Cl", "2i", 0.1654, 0.1924, 0.1163], ["Cl", "2i", 0.2614, 0.0176, 0.7015]], "relaxed_in": "r²SCAN+rVV10", "before_relaxation": {"source": "a measured one from the Crystallography Open Database", "space_group": "P-1", "cell": {"a": 7.029, "b": 8.244, "c": 8.768, "alpha": 82.81, "beta": 70.63, "gamma": 66.07}, "sites": [["N", "2i", 0.4777, 0.2853, 0.7747], ["H", "2i", 0.0771, 0.4909, 0.6319], ["H", "2i", 0.1184, 0.7797, 0.5445], ["H", "2i", 0.1788, 0.3391, 0.5022], ["H", "2i", 0.3322, 0.5024, 0.9096], ["H", "2i", 0.3433, 0.9138, 0.3817], ["H", "2i", 0.3934, 0.2345, 0.8342], ["H", "2i", 0.4484, 0.3562, 0.2485], ["U", "1a", 0, 0, 0], ["C", "2i", 0.1067, 0.4666, 0.5191], ["C", "2i", 0.229, 0.7208, 0.4526], ["C", "2i", 0.2567, 0.5534, 0.4145], ["C", "2i", 0.363, 0.8007, 0.3562], ["C", "2i", 0.4249, 0.4694, 0.2769], ["C", "2i", 0.444, 0.4469, 0.8169], ["O", "2i", 0.2081, 0.8027, 0.0332], ["Cl", "2i", 0.1561, 0.1967, 0.1083], ["Cl", "2i", 0.2593, 0.0173, 0.7043]]}}, "values": {"formation_energy_eV_per_atom": -0.547, "energy_above_hull_meV_per_atom": 145, "cohesive_energy_eV_per_atom": 4.88, "band_gap_eV": 2.62, "gap_is_direct": true, "least_direct_gap_eV": 2.62, "density_g_per_cm3": 2.38, "volume_Å3_per_atom": 11.9, "magnetic_order": "none", "formation_energy_with_spin_orbit_eV_per_atom": -0.549, "band_gap_with_spin_orbit_eV": 2.35, "least_direct_gap_with_spin_orbit_eV": 2.35, "covalent_groups_of_non_metals_per_formula_unit": {"C12H14N2": 1}, "dimensions_of_bonding": 0, "is_polar": false, "nearest_neighbours_Å": {"N–H": 1.02, "H–C": 1.08, "C–C": 1.37, "U–O": 1.78, "H–Cl": 2.32, "U–Cl": 2.65}, "neighbours": {"N": "1 H at 1.02 Å and 2 C at 1.34 Å (C–N–C 123°)", "H1, H2, H3, H4, H5 and H7": "1 C at 1.08 to 1.09 Å", "H6": "1 N at 1.02 Å, facing 1 Cl at 2.32 Å (N–H···Cl 148°)", "U": "2 O at 1.78 Å (180° apart) and 4 Cl (2 at 2.65 and 2 at 2.70 Å) [UO₂Cl₄ octahedron, uneven bonds]", "C1": "2 H at 1.09 Å (108° apart) and 2 C at 1.50 and 1.55 Å (C–C–C 111°)", "C2 and C5": "1 H at 1.08 Å and 2 C at 1.37 to 1.40 Å (C–C–C 120°)", "C3": "3 C (2 at 1.40 and 1 at 1.50 Å)", "C4 and C6": "1 H at 1.08 Å, 1 N at 1.34 Å and 1 C at 1.37 to 1.38 Å (N–C–C 120°)", "O": "1 U at 1.78 Å", "Cl1": "1 H at 2.32 Å (bonded to another atom) and 1 U at 2.70 Å", "Cl2": "1 U at 2.65 Å"}, "lowest_mixture_of_other_formulas": [{"formula": "NH4Cl", "space_group": "P-43m", "share_of_atoms": 0.343, "formation_energy_eV_per_atom": -0.706, "structure_is_from": "the Materials Project"}, {"formula": "C", "share_of_atoms": 0.314}, {"formula": "CH4", "space_group": "I-43m", "share_of_atoms": 0.143, "formation_energy_eV_per_atom": -0.258, "structure_is_from": "the Materials Project"}, {"formula": "UOCl2", "space_group": "Pbam", "share_of_atoms": 0.098, "formation_energy_eV_per_atom": -2.8, "structure_is_from": "the Materials Project"}, {"formula": "(H3O)Cl·2H2O", "space_group": "Cc", "share_of_atoms": 0.09, "formation_energy_eV_per_atom": -1.036, "structure_is_from": "the Materials Project"}, {"formula": "UO2", "space_group": "Cmce", "share_of_atoms": 0.012, "formation_energy_eV_per_atom": -3.712, "structure_is_from": "our own calculations"}], "energy_above_that_mixture_meV_per_atom": 145}, "measured": ["Measured at 298 K: a = 7.029 Å, b = 8.244 Å, c = 8.768 Å, α = 82.81°, β = 70.63° and γ = 66.07° (Deifel and Cahill, CrystEngComm, 2009; COD 7201430). The relaxed volume is 4.9% smaller. In the measured cell, the relaxed fractional coordinates put every atom but H within 0.11 Å of its measured place, and every H within 0.24 Å. A measured place of H is often rough, above all where it was found with X-rays, which hardly see H and put it too near the atom that it is bonded to.", "Measured: volume 12.52 Å³/atom (298 K, diffraction)."], "notes_on_the_results": {"notes": ["DFT reaches this structure both by itself and after a learned potential has taken the relaxation's first steps. No distortion of lower symmetry was looked for, except any that an order of spins or orbitals brings, so the crystal may be unstable against one.", "The strongest bonds, judged by their lengths, form separate C₁₂H₁₄N₂ and UO₂Cl₄ groups, and the shortest contact between those is H–Cl at 2.32 Å. Between atoms other than H it is N–O at 2.89 Å.", "The formation energy is relative to N₂ molecules, H₂ molecules, α-U, graphite, O₂ molecules and Cl₂ molecules.", "No moments survive from a start with parallel spins.", "The band gap is direct, at a point near k = (0.05, −0.33, 0.36). The conduction bands are as low at the zone-boundary point k = (0.5, 0.5, 0.5), to within 0.01 eV. Here k is in the reciprocal axes of the conventional cell."]}, "run_times": {"relaxation_and_ground_state": ["The learned potential PET-OMat, first guess at the structure, which DFT may not use (35 atoms): 18 s on 4 vCPUs (Intel Xeon).", "r²SCAN+rVV10 single point, 3 runs (35 atoms): from 6 s (18 k-points) to 15 s (24 k-points, spin-polarised) on 16 vCPUs (AMD EPYC), summing to 31 s.", "r²SCAN+rVV10 relaxation, unconverged (35 atoms, 3×3×3 k-mesh, 30 steps): 4.9 min on 16 vCPUs (AMD EPYC).", "r²SCAN+rVV10 relaxation, 4 runs (35 atoms): from 32 s (36 k-points, 2 steps) to 1.8 min (18 k-points, 9 steps) on 16 vCPUs (AMD EPYC), summing to 3.9 min.", "r²SCAN+rVV10 single point with band energies, 3 runs (35 atoms, 36 k-points): from 9 s (bands at 30 k-points) to 11 s (bands at 38 k-points) on 16 vCPUs (AMD EPYC), summing to 31 s.", "r²SCAN+rVV10+SOC single point with band energies, 2 runs (35 atoms, 18 k-points): 17 s (bands at 13 k-points) and 18 s (with a search for the band edges over many further k-points) on 16 vCPUs (AMD EPYC).", "Together these used 2.8 vCPU-hours."]}}